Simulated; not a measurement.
{"formula": "Zr3Co6Ge2", "space_group": "Im-3m", "property": "plasma frequency and Fermi velocity", "method": {"name": "r²SCAN", "program": "The DFT code and BoltzTraP2 26.3.1", "known_error": "In our tests on 28 metals, its plasma frequencies missed the measured ones by 13% in the median and were mostly too high, most of all in the magnets Fe and FeSn, at 1.7 and 2.6 times the measured."}, "notes": ["BoltzTraP2 interpolated the bands from 195 irreducible k-points. The sums over the Fermi surface are at 300 K, without spin–orbit coupling. The plasma frequency is Drude's, unscreened. All electrons are taken to have one mean free path λ, which isn't calculated. Correlations that make electrons heavier are left out.", "These are the figures of the magnetic order that is given, and can change much with that order.", "The remaining notes are on the crystal's structure and ground state.", "r²SCAN puts the magnetic metals Cr, Fe and Co too low in energy beside many of their compounds, so one that has been made can seem unstable, most of all where that element is among its competing phases.", "r²SCAN can give a metal moments that are too large, or that the real one lacks, and can choose the wrong order."], "structure": {"cell": {"a": 8.595}, "sites": [["Zr", "12e", 0.284, 0, 0], ["Co", "24h", 0, 0.3418, 0.3418], ["Ge", "8c", 0.25, 0.25, 0.25]], "relaxed_in": "r²SCAN", "starting_structure": "a calculated one from the Alexandria database"}, "values": {"plasma_frequency_eV": 2.07, "rms_fermi_velocity_1e5_m_per_s": 1.73, "resistivity_times_mean_free_path_1e-16_ohm_m2": 25.3, "spin_polarisation_of_current_percent": 27}, "ground_state": {"method": "r²SCAN", "program": "dft", "energy_above_hull_meV_per_atom": 74, "magnetic_order": "ferromagnetic"}, "notes_on_the_results": {"notes": ["The mean plasma frequency is 1.65 eV for the majority spin and 1.24 eV for the minority spin, which add in squares. In these sums the two spins have 0.12 and 0.66 states per eV and atom, with root-mean-square velocities of 3.48 and 1.13 × 10⁵ m/s. With one relaxation time, the current's spin polarisation is 27%, in favour of the majority spin."]}, "run_times": {"this_property": ["r²SCAN single point with band energies, 10 runs (22 atoms, 256 k-points, spin-polarised): from 37 s (bands at 20 k-points) to 2.7 min (bands at 160 k-points) on 16 vCPUs (Intel Xeon), summing to 17 min.", "BoltzTraP2, band interpolation and Boltzmann transport, 4 runs (22 atoms, 28 bands): from 7 s (20 irreducible k-points) to 10 s (84 irreducible k-points) on 4 vCPUs (AMD EPYC), summing to 34 s.", "Together these used 4.6 vCPU-hours."]}}